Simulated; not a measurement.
{"formula": "Pr11Ni4In9", "space_group": "Cmmm", "property": "Bader charges", "method": {"name": "r²SCAN, with Bader's analysis of the density", "program": "our DFT code", "known_error": "In our tests on ten compounds of lanthanides with 4f in the core, our DFT code's charge on the lanthanide was 0.03 to 0.08 e higher than VASP's, and no other element's differed by more."}, "notes": ["Sites are numbered by element in the order of the structure's list, and are given only where an element's atoms differ by 0.05 e or more.", "A Bader charge is not an oxidation state: in a salt it's usually smaller, and in an alloy it also counts how the atoms share the space.", "Our own script averages the atoms' charges, and gives any maximum of the density on a bond between two like atoms of a non-metal or metalloid to those atoms.", "Electrons between the atoms, as in an electride, count as an atom's unless the density has a maximum there.", "The remaining notes are on the crystal's structure and ground state.", "Pr is calculated as trivalent, with its 4f electrons held in the core, so their moment and levels are left out. Its PAW file is pslibrary's, regenerated with an added f projector that was set by agreement with VASP."], "structure": {"cell": {"a": 14.902, "b": 22.326, "c": 3.799}, "sites": [["Pr", "2a", 0, 0, 0], ["Pr", "4g", 0.3134, 0, 0], ["Pr", "4i", 0, 0.1625, 0], ["Pr", "4i", 0, 0.3748, 0], ["Pr", "8p", 0.2473, 0.1694, 0], ["Ni", "8q", 0.1538, 0.3984, 0.5], ["In", "2c", 0.5, 0, 0.5], ["In", "8q", 0.1015, 0.2659, 0.5], ["In", "8q", 0.1515, 0.0692, 0.5]], "relaxed_in": "r²SCAN", "starting_structure": "a calculated one from the Materials Project"}, "values": {"mean_charges_e": {"Pr": 1.22, "Ni": -1.15, "In": -0.98}, "charges_of_unlike_sites_e": {"Pr1": 1.14, "Pr2": 1.33, "Pr3": 1.14, "Pr4": 1.33, "Pr5": 1.19, "In1": -0.85, "In2": -1.01, "In3": -0.99}, "mean_basin_volumes_Å3": {"Pr": 23.5, "Ni": 21.3, "In": 32.1}}, "ground_state": {"method": "r²SCAN", "program": "our DFT code", "energy_above_hull_meV_per_atom": 0, "magnetic_order_without_4f_moments": "none"}, "run_times": {"this_property": ["Our DFT code, r²SCAN single point with Bader charges (24 atoms, 168 k-points): 47 s on 16 vCPUs (AMD EPYC)."]}}